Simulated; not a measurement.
{"formula": "Zn4Ta2O9", "space_group": "P-3c1", "property": "band gap", "method": {"name": "HSE06, without phonons or spin–orbit coupling, but for the values that name the coupling", "program": "dft"}, "notes": ["The change that spin–orbit coupling makes to the gap is from HSE06 made self-consistent with it."], "values": {"band_gap_eV": 4.77, "gap_type": "indirect", "valence_top_at": "K", "conduction_bottom_at": "Γ", "least_direct_gap_eV": 4.88, "least_direct_gap_at": "Γ", "band_gap_with_spin_orbit_eV": 4.77, "least_direct_gap_with_spin_orbit_eV": 4.84}, "structure": {"cell": {"a": 5.172, "c": 14.151}, "sites": [["Zn", "4d", "1/3", "2/3", 0.0159], ["Zn", "4d", "1/3", "2/3", 0.3011], ["Ta", "4c", 0, 0, 0.1408], ["O", "6f", 0.2859, 0, 0.25], ["O", "12g", 0.022, 0.3415, 0.9158]], "relaxed_in": "r²SCAN", "starting_structure": "a calculated one from the Materials Project"}, "ground_state": {"method": "r²SCAN", "program": "dft", "energy_above_hull_meV_per_atom": 31, "band_gap_eV": 3.56, "band_gap_with_spin_orbit_eV": 3.56, "magnetic_order": "none"}, "notes_on_the_results": {"on_the_method": {"known_error": "In our tests on 35 oxides of early transition metals to which it gave over 4 eV, HSE06's gap was always wider than the measured one, mostly an edge of absorption, by 1.0 eV on average."}}, "run_times": {"this_property": ["HSE06 single point with band energies (30 atoms, 36 k-points, bands at 3 k-points): 55 s on 16 vCPUs (AMD EPYC).", "HSE06 single point (30 atoms, 36 k-points): 22 s on 16 vCPUs (AMD EPYC).", "HSE06+SOC single point (30 atoms, 36 k-points): 2.9 min on 32 vCPUs (AMD EPYC).", "Together these used 1.9 vCPU-hours."]}}